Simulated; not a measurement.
{"material": "ZrB₂ on CdTe(110)", "family": "semiconductors under one contact", "design": {"semiconductor": "CdTe", "face": "(110)", "contact": "ZrB2"}, "name": "ZrB₂ on CdTe(110)", "semiconductor": "CdTe", "semiconductor_face": "(110)", "contact": "ZrB2", "contact_structure": "AlB₂ type", "contact_space_group": "P6/mmm", "spin": "none, so any magnetic order is left out", "terminating_element": null, "segregated_element": null, "method": "Periodic cells of alternating semiconductor and contact, each with two interfaces and its own orientation of the contact, which takes the strain. The learned potential PET-MAD chose each cell's endings and arrangement. Our DFT code then relaxed all but the semiconductor's middle in r²SCAN (PAW, 480 eV). A barrier joins r²SCAN's Fermi level to the bulk's HSE06 band edges through the electrostatic potential in that middle, with spin–orbit coupling in the valence edge. It and the interface energy are means of the cell's two interfaces. The interface energy is against the bulk semiconductor and the strained contact, whose strain energy is the learned potential's, at the chemical potentials given, which are in the middle of any range that is left free, and against the pure element for any added atoms. That with no reservoir has each cell at the potentials that favour it least, of those that the two crystals allow. A relaxation has settled once its forces are under 0.12 eV/Å and the next step promises under 0.03 eV, or once they are under 0.35 eV/Å and two steps have gained under 0.03 eV.", "check_against_measurements": {"summary": "The calculated electron barriers were compared with 84 published values, for cleanly laid metals and a few silicides on 16 semiconductors, and their difference between two semiconductors under one contact was 0.42 eV off (root mean square), or 0.38 eV without two partly finished cases. Diamond, SiC, GaN and ZnO were then set aside, as their barriers had been 0.6 to 1.2 eV off in separate checks of changing the contact, and on the other eleven it was 0.30 eV off, against 0.58 eV for predicting none, with barriers that were 0.16 eV too low on average, and nearly 0.4 eV on ZnS, ZnTe and CdTe. The difference between two contacts on one III–V crystal was worse than predicting none, and so was that between two nitrides or other such compounds on Si or Ge. On Ge, counting a later comparison, six of the seven contacts that were calculated under 0.35 eV measure 0.49 to 0.60. The ordered alloys, InAs, GaSb, AlSb, AlP, BP, BAs, BeTe, CdSe, the polar faces of CdS, compound contacts on any of these but Si and Ge, hole barriers, interface energies and the effect of changing the face are unchecked.", "properties": {"electron barrier": {"bar": "missed, with an error in a change of 0.42 eV, against a bar of 0.40 and 1.50 for predicting no change, once two partly finished cases are counted", "least_change_taken_as_resolved": "0.45 eV"}}, "failed": {"a barrier's change between two contacts on one III–V crystal": "an error in a change of 0.22 eV, against a bar of 0.40 and 0.17 for predicting no change", "a barrier's change between two nitrides or other such compounds on Si or Ge": "an error in a change of 0.36 eV, against a bar of 0.40 and 0.26 for predicting no change"}}, "notes": ["every interface is clean and at 0 K; the search lets the outer 3 to 4 Å of each crystal mix, which for a reactive metal can take up most or all of the contact, as that may be only 11 Å thick", "the search is short and can miss the lowest arrangement, and the barriers have no image lowering or band bending", "the k-mesh is shifted to leave out the zone's centre, so states at a band's very edge aren't sampled; a negative barrier means that the Fermi level lies in the band, and its size is rough", "VASP supplied the band edges' small steps from the k-mesh to the true extrema, and the spin–orbit shift"], "caution": "Some of these results are doubtful; see the notes after them.", "electron_barrier_eV": -0.21, "hole_barrier_eV": 1.45, "hse06_band_gap_eV": 1.24, "interface_energy_J_per_m2": 1.77, "interface_energy_with_no_reservoir_J_per_m2": 3.24, "values_are": "means over the cells", "cells_without_a_result": 0, "barrier_standard_error_eV": 0.17, "barrier_standard_error_is": "from these cells' scatter", "chemical_potentials_against_the_elements_eV": {"Cd": -0.57, "Te": -0.57, "Zr": -1.6, "B": -0.8}, "cells": [{"contact_face": "(10-10)", "contact_strains_percent": [3.6, -2.0], "area_angstrom2": 91.3, "formula": "B65Cd38Te42Zr40", "electron_barrier_eV": 0.1, "hole_barrier_eV": 1.15, "interface_energy_J_per_m2": 1.75, "k_mesh": [4, 2, 1], "largest_force_eV_per_angstrom": 0.088, "relaxation_settled": true, "thickest_mixed_layer_angstrom": 0.0, "contact_atoms": 105, "contact_atoms_over_3.6_angstrom_from_the_semiconductors": 76, "structure_from_the_learned_potential": {"lattice_angstrom": [[0.0, 6.561, 0.0], [-13.917, 0.0, 0.0], [-4.677, -3.167, 43.763]], "species": ["Zr", "Zr", "Zr", "Zr", "Zr", "Zr", "Zr", "Zr", "B", "B", "B", "B", "B", "B", "B", "B", "B", "B", "B", "B", "B", "B", "B", "B", "Zr", "Zr", "Zr", "Zr", "Zr", "Zr", "Zr", "Zr", "B", "Te", "Te", "Cd", "Cd", "Te", "Te", "Te", "Te", "Cd", "Cd", "Te", "Cd", "Te", "Cd", "Cd", "Te", "Te", "Cd", "Te", "Te", "Te", "Cd", "Cd", "Cd", "Te", "Te", "Te", "Cd", "Cd", "Cd", "Te", "Te", "Te", "Cd", "Cd", "Cd", "Te", "Te", "Te", "Cd", "Cd", "Cd", "Te", "Te", "Te", "Cd", "Cd", "Cd", "Te", "Te", "Te", "Cd", "Cd", "Cd", "Te", "Te", "Te", "Cd", "Cd", "Cd", "Cd", "Cd", "Te", "Te", "Cd", "Te", "Cd", "Cd", "Te", "Te", "Te", "Cd", "Cd", "Cd", "Cd", "Te", "Te", "Te", "Te", "Te", "Zr", "Zr", "Zr", "Zr", "Zr", "Zr", "Zr", "Zr", "B", "B", "B", "B", "B", "B", "B", "B", "B", "B", "B", "B", "B", "B", "B", "B", "Zr", "Zr", "Zr", "Zr", "Zr", "Zr", "Zr", "Zr", "B", "B", "B", "B", "B", "B", "B", "B", "B", "B", "B", "B", "B", "B", "B", "B", "Zr", "Zr", "Zr", "Zr", "Zr", "Zr", "Zr", "Zr", "B", "B", "B", "B", "B", "B", "B", "B", "B", "B", "B", "B", "B", "B", "B", "B"], "cartesian_positions_angstrom": [[-9.82, 2.122, -19.184], [-13.305, 2.124, -19.187], [-2.864, 2.124, -19.169], [-13.293, 5.404, -19.178], [-2.858, 5.403, -19.159], [-6.338, 2.122, -19.144], [-9.825, 5.402, -19.155], [-6.337, 5.401, -19.126], [-11.572, 0.481, -18.279], [-11.573, 3.767, -18.277], [-1.11, 0.469, -18.259], [-1.112, 3.782, -18.256], [-4.589, 0.484, -18.216], [-4.589, 3.759, -18.211], [-8.088, 0.488, -18.204], [-8.085, 3.756, -18.202], [-11.578, 2.121, -17.487], [-1.096, 5.405, -17.414], [-4.589, 5.398, -17.364], [-8.084, 5.399, -17.349], [-4.569, 2.119, -17.34], [-8.1, 2.121, -17.333], [-1.137, 2.128, -17.341], [-11.563, 5.405, -17.341], [-9.908, 3.711, -16.452], [-9.903, 0.533, -16.447], [-2.802, 0.485, -16.4], [-13.266, 0.526, -16.41], [-13.264, 3.734, -16.397], [-6.327, 0.527, -16.375], [-2.807, 3.766, -16.376], [-6.32, 3.702, -16.363], [-1.008, 2.139, -15.646], [-8.21, 5.393, -14.807], [-11.468, 2.145, -14.358], [-1.24, 5.451, -14.258], [-4.35, 5.626, -14.174], [-2.427, 2.088, -13.956], [-6.051, 2.059, -13.904], [-13.869, 4.996, -11.749], [-9.246, 5.008, -11.651], [-11.49, 3.323, -11.649], [-7.046, 3.276, -11.502], [-4.672, 4.968, -11.458], [-2.28, 3.527, -11.182], [-11.576, 1.659, -9.361], [-9.294, 6.495, -9.271], [-13.854, 6.565, -9.335], [-7.017, 1.643, -9.222], [-2.28, 1.604, -9.194], [-4.679, 0.104, -9.189], [0.027, 4.939, -7.004], [-9.31, 4.909, -6.942], [-4.636, 4.918, -6.955], [-11.608, 3.239, -6.976], [-6.976, 3.31, -6.919], [-2.29, 3.32, -6.902], [-11.598, 1.64, -4.639], [-6.959, 1.64, -4.639], [-2.32, 1.64, -4.639], [-9.278, 0.0, -4.639], [-4.639, 0.0, -4.639], [0.0, 0.0, -4.639], [-9.278, 4.92, -2.32], [-4.639, 4.92, -2.32], [0.0, 4.92, -2.32], [-6.959, 3.28, -2.32], [-2.32, 3.28, -2.32], [-11.598, 3.28, -2.32], [-6.959, 1.64, 0.0], [-2.32, 1.64, 0.0], [-11.598, 1.64, 0.0], [-4.639, 0.0, 0.0], [0.0, 0.0, 0.0], [-9.278, 0.0, 0.0], [-4.639, 4.92, 2.32], [0.0, 4.92, 2.32], [-9.278, 4.92, 2.32], [-2.32, 3.28, 2.32], [-11.598, 3.28, 2.32], [-6.959, 3.28, 2.32], [-2.32, 1.64, 4.639], [-11.598, 1.64, 4.639], [-6.959, 1.64, 4.639], [0.0, 0.0, 4.639], [-9.278, 0.0, 4.639], [-4.639, 0.0, 4.639], [-0.028, 4.929, 6.977], [-9.276, 4.894, 6.927], [-4.609, 4.928, 6.976], [-11.617, 3.307, 6.919], [-6.933, 3.305, 6.92], [-2.316, 3.252, 6.96], [-4.601, 0.058, 9.237], [-0.036, 0.059, 9.238], [-11.586, 1.575, 9.196], [-6.969, 1.577, 9.199], [-9.276, 6.498, 9.244], [-2.32, 1.744, 9.394], [-6.853, 3.205, 11.443], [-11.696, 3.203, 11.442], [-9.276, 4.742, 11.455], [-13.825, 5.076, 11.633], [-4.73, 5.082, 11.636], [-2.319, 3.498, 11.646], [-12.318, 5.582, 14.057], [-6.242, 5.584, 14.056], [-9.283, 5.521, 14.198], [-12.705, 2.25, 14.257], [-5.853, 2.256, 14.256], [-2.318, 2.281, 14.36], [-9.277, 2.143, 14.336], [-2.319, 5.555, 14.618], [-11.016, 3.827, 16.276], [-7.548, 3.827, 16.274], [-11.023, 0.635, 16.286], [-7.539, 0.635, 16.285], [-4.072, 0.662, 16.288], [-0.566, 0.663, 16.29], [-0.562, 3.825, 16.293], [-4.076, 3.825, 16.292], [-5.794, 5.518, 17.256], [-12.762, 5.518, 17.261], [-9.28, 5.516, 17.277], [-2.317, 5.519, 17.314], [-2.317, 2.237, 17.349], [-5.807, 2.238, 17.354], [-12.751, 2.238, 17.359], [-9.281, 2.239, 17.372], [-9.281, 0.599, 18.143], [-9.281, 3.874, 18.145], [-2.318, 3.879, 18.131], [-2.319, 0.599, 18.133], [-12.75, 3.876, 18.145], [-5.808, 3.876, 18.14], [-12.754, 0.6, 18.147], [-5.805, 0.6, 18.142], [-7.542, 5.516, 19.061], [-11.018, 5.516, 19.065], [-0.577, 5.518, 19.058], [-4.061, 5.519, 19.053], [-11.017, 2.237, 19.091], [-7.543, 2.237, 19.086], [-0.578, 2.239, 19.087], [-4.06, 2.239, 19.081], [-9.281, 3.887, 20.019], [-5.804, 3.887, 20.009], [-2.317, 3.888, 20.006], [-12.753, 3.887, 20.018], [-9.281, 0.589, 20.019], [-5.803, 0.591, 20.01], [-2.318, 0.591, 20.007], [-12.754, 0.591, 20.019], [-9.281, 2.236, 20.933], [-5.803, 2.238, 20.923], [-2.318, 2.238, 20.916], [-12.754, 2.237, 20.933], [-9.281, 5.517, 20.928], [-5.803, 5.518, 20.918], [-2.319, 5.518, 20.916], [-12.754, 5.517, 20.929], [-7.542, 0.596, 21.839], [-4.061, 0.596, 21.824], [-0.576, 0.597, 21.836], [-11.017, 0.596, 21.85], [-7.542, 3.878, 21.838], [-4.061, 3.878, 21.823], [-0.576, 3.877, 21.835], [-11.017, 3.877, 21.849], [-9.281, 2.237, 22.765], [-5.8, 2.238, 22.747], [-2.32, 2.238, 22.734], [-12.753, 2.237, 22.767], [-9.28, 5.517, 22.764], [-5.803, 5.518, 22.747], [-2.32, 5.518, 22.738], [-12.752, 5.517, 22.764], [-9.279, 0.596, 23.679], [-5.799, 0.596, 23.663], [-2.322, 0.605, 23.644], [-12.754, 0.6, 23.684], [-9.278, 3.876, 23.678], [-5.798, 3.879, 23.662], [-2.322, 3.87, 23.644], [-12.754, 3.872, 23.683]]}, "structure_relaxed_in_r2scan": {"lattice_angstrom": [[0.0, 6.561, 0.0], [-13.917, 0.0, 0.0], [-4.676, -3.163, 43.789]], "species": ["Zr", "Zr", "Zr", "Zr", "Zr", "Zr", "Zr", "Zr", "B", "B", "B", "B", "B", "B", "B", "B", "B", "B", "B", "B", "B", "B", "B", "B", "Zr", "Zr", "Zr", "Zr", "Zr", "Zr", "Zr", "Zr", "B", "Te", "Te", "Cd", "Cd", "Te", "Te", "Te", "Te", "Cd", "Cd", "Te", "Cd", "Te", "Cd", "Cd", "Te", "Te", "Cd", "Te", "Te", "Te", "Cd", "Cd", "Cd", "Te", "Te", "Te", "Cd", "Cd", "Cd", "Te", "Te", "Te", "Cd", "Cd", "Cd", "Te", "Te", "Te", "Cd", "Cd", "Cd", "Te", "Te", "Te", "Cd", "Cd", "Cd", "Te", "Te", "Te", "Cd", "Cd", "Cd", "Te", "Te", "Te", "Cd", "Cd", "Cd", "Cd", "Cd", "Te", "Te", "Cd", "Te", "Cd", "Cd", "Te", "Te", "Te", "Cd", "Cd", "Cd", "Cd", "Te", "Te", "Te", "Te", "Te", "Zr", "Zr", "Zr", "Zr", "Zr", "Zr", "Zr", "Zr", "B", "B", "B", "B", "B", "B", "B", "B", "B", "B", "B", "B", "B", "B", "B", "B", "Zr", "Zr", "Zr", "Zr", "Zr", "Zr", "Zr", "Zr", "B", "B", "B", "B", "B", "B", "B", "B", "B", "B", "B", "B", "B", "B", "B", "B", "Zr", "Zr", "Zr", "Zr", "Zr", "Zr", "Zr", "Zr", "B", "B", "B", "B", "B", "B", "B", "B", "B", "B", "B", "B", "B", "B", "B", "B"], "cartesian_positions_angstrom": [[-9.825, 2.111, -19.202], [-13.315, 2.112, -19.198], [-2.87, 2.113, -19.173], [-13.296, 5.393, -19.207], [-2.869, 5.392, -19.189], [-6.34, 2.111, -19.16], [-9.835, 5.393, -19.177], [-6.334, 5.391, -19.154], [-11.578, 0.473, -18.296], [-11.579, 3.751, -18.294], [-1.11, 0.452, -18.283], [-1.112, 3.774, -18.281], [-4.59, 0.469, -18.228], [-4.591, 3.75, -18.229], [-8.095, 0.478, -18.233], [-8.094, 3.745, -18.233], [-11.591, 2.109, -17.497], [-1.093, 5.393, -17.434], [-4.6, 5.385, -17.4], [-8.094, 5.392, -17.385], [-4.576, 2.111, -17.353], [-8.115, 2.112, -17.358], [-1.13, 2.121, -17.376], [-11.562, 5.396, -17.381], [-9.911, 3.699, -16.47], [-9.909, 0.528, -16.466], [-2.779, 0.465, -16.418], [-13.28, 0.516, -16.437], [-13.277, 3.715, -16.432], [-6.334, 0.52, -16.406], [-2.784, 3.769, -16.406], [-6.328, 3.686, -16.392], [-1.0, 2.11, -15.68], [-8.198, 5.386, -14.852], [-11.459, 2.16, -14.377], [-1.335, 5.464, -14.163], [-4.366, 5.74, -14.132], [-2.425, 2.141, -13.978], [-6.05, 2.074, -13.908], [-13.815, 4.98, -11.701], [-9.257, 5.009, -11.662], [-11.449, 3.235, -11.696], [-7.081, 3.257, -11.515], [-4.681, 4.93, -11.436], [-2.249, 3.551, -11.182], [-11.555, 1.649, -9.336], [-9.283, 6.474, -9.275], [-13.84, 6.562, -9.322], [-7.008, 1.63, -9.216], [-2.27, 1.606, -9.199], [-4.665, 0.097, -9.209], [0.027, 4.935, -6.985], [-9.297, 4.902, -6.928], [-4.628, 4.924, -6.95], [-11.603, 3.247, -6.981], [-6.961, 3.304, -6.935], [-2.294, 3.313, -6.919], [-11.598, 1.64, -4.639], [-6.959, 1.64, -4.639], [-2.32, 1.64, -4.639], [-9.278, 0.0, -4.639], [-4.639, 0.0, -4.639], [0.0, 0.0, -4.639], [-9.278, 4.92, -2.32], [-4.639, 4.92, -2.32], [0.0, 4.92, -2.32], [-6.959, 3.28, -2.32], [-2.32, 3.28, -2.32], [-11.598, 3.28, -2.32], [-6.959, 1.64, 0.0], [-2.32, 1.64, 0.0], [-11.598, 1.64, 0.0], [-4.639, 0.0, 0.0], [0.0, 0.0, 0.0], [-9.278, 0.0, 0.0], [-4.639, 4.92, 2.32], [0.0, 4.92, 2.32], [-9.278, 4.92, 2.32], [-2.32, 3.28, 2.32], [-11.598, 3.28, 2.32], [-6.959, 3.28, 2.32], [-2.32, 1.64, 4.639], [-11.598, 1.64, 4.639], [-6.959, 1.64, 4.639], [0.0, 0.0, 4.639], [-9.278, 0.0, 4.639], [-4.639, 0.0, 4.639], [-0.03, 4.934, 6.97], [-9.278, 4.906, 6.92], [-4.61, 4.934, 6.97], [-11.616, 3.314, 6.936], [-6.941, 3.313, 6.936], [-2.32, 3.248, 6.988], [-4.604, 0.077, 9.244], [-0.037, 0.078, 9.243], [-11.584, 1.594, 9.195], [-6.974, 1.593, 9.196], [-9.279, 6.516, 9.25], [-2.321, 1.764, 9.42], [-6.863, 3.177, 11.496], [-11.695, 3.184, 11.491], [-9.278, 4.74, 11.424], [-13.82, 5.084, 11.607], [-4.741, 5.082, 11.608], [-2.321, 3.483, 11.773], [-12.295, 5.601, 14.013], [-6.27, 5.6, 14.012], [-9.286, 5.545, 14.195], [-12.691, 2.285, 14.192], [-5.865, 2.285, 14.201], [-2.313, 2.276, 14.422], [-9.279, 2.161, 14.311], [-2.327, 5.545, 14.558], [-11.02, 3.816, 16.291], [-7.544, 3.818, 16.292], [-11.022, 0.643, 16.303], [-7.544, 0.641, 16.304], [-4.041, 0.633, 16.324], [-0.603, 0.632, 16.325], [-0.604, 3.825, 16.316], [-4.04, 3.825, 16.316], [-5.776, 5.512, 17.246], [-12.786, 5.512, 17.25], [-9.283, 5.508, 17.249], [-2.322, 5.507, 17.341], [-2.321, 2.22, 17.366], [-5.801, 2.225, 17.338], [-12.761, 2.225, 17.343], [-9.285, 2.231, 17.375], [-9.283, 0.592, 18.145], [-9.283, 3.867, 18.144], [-2.32, 3.867, 18.168], [-2.321, 0.585, 18.169], [-12.748, 3.863, 18.146], [-5.814, 3.864, 18.142], [-12.75, 0.594, 18.15], [-5.812, 0.593, 18.146], [-7.542, 5.509, 19.057], [-11.025, 5.509, 19.058], [-0.57, 5.508, 19.069], [-4.071, 5.508, 19.068], [-11.02, 2.23, 19.091], [-7.546, 2.23, 19.084], [-0.58, 2.228, 19.087], [-4.063, 2.229, 19.082], [-9.284, 3.883, 20.024], [-5.81, 3.879, 20.015], [-2.32, 3.878, 20.028], [-12.752, 3.877, 20.025], [-9.284, 0.576, 20.024], [-5.811, 0.578, 20.015], [-2.32, 0.576, 20.029], [-12.752, 0.58, 20.026], [-9.287, 2.229, 20.931], [-5.811, 2.229, 20.927], [-2.32, 2.229, 20.93], [-12.753, 2.229, 20.935], [-9.283, 5.51, 20.93], [-5.809, 5.509, 20.919], [-2.322, 5.508, 20.928], [-12.754, 5.509, 20.935], [-7.548, 0.585, 21.843], [-4.065, 0.586, 21.835], [-0.578, 0.588, 21.848], [-11.02, 0.586, 21.858], [-7.548, 3.873, 21.843], [-4.066, 3.871, 21.835], [-0.578, 3.868, 21.848], [-11.02, 3.872, 21.857], [-9.281, 2.229, 22.767], [-5.809, 2.229, 22.755], [-2.323, 2.229, 22.742], [-12.748, 2.229, 22.772], [-9.28, 5.509, 22.765], [-5.806, 5.51, 22.751], [-2.325, 5.509, 22.744], [-12.756, 5.51, 22.77], [-9.28, 0.588, 23.678], [-5.808, 0.589, 23.66], [-2.326, 0.594, 23.648], [-12.755, 0.594, 23.684], [-9.279, 3.868, 23.679], [-5.807, 3.871, 23.659], [-2.326, 3.864, 23.647], [-12.755, 3.864, 23.683]]}}, {"contact_face": "(0001)", "contact_strains_percent": [0.9, -5.3], "area_angstrom2": 91.3, "formula": "B88Cd32Te37Zr54", "electron_barrier_eV": -0.47, "hole_barrier_eV": 1.72, "interface_energy_J_per_m2": 1.74, "rough_electron_barriers_at_the_semiconductors_upper_and_lower_faces_from_the_field_in_its_middle_eV": [-0.62, -0.32], "depth_of_the_deepest_atom_whose_bonding_differs_from_the_bulks_angstrom": 5.1, "k_mesh": [4, 2, 1], "largest_force_eV_per_angstrom": 0.09, "relaxation_settled": true, "thickest_mixed_layer_angstrom": 0.0, "contact_atoms": 142, "contact_atoms_over_3.6_angstrom_from_the_semiconductors": 119, "structure_from_the_learned_potential": {"lattice_angstrom": [[4.639, 6.561, 0.0], [-9.278, 6.561, 0.0], [0.205, -2.299, 43.636]], "species": ["B", "B", "B", "B", "B", "B", "B", "B", "B", "B", "B", "B", "B", "B", "B", "B", "B", "B", "B", "B", "B", "B", "Zr", "Zr", "Zr", "Zr", "Zr", "Zr", "Zr", "Zr", "Zr", "Zr", "Zr", "Te", "Te", "Te", "Te", "Cd", "Cd", "Cd", "Cd", "Te", "Te", "Cd", "Te", "Cd", "Te", "Te", "Cd", "Te", "Cd", "Cd", "Te", "Te", "Te", "Cd", "Cd", "Cd", "Te", "Te", "Te", "Cd", "Cd", "Cd", "Te", "Te", "Te", "Cd", "Cd", "Cd", "Te", "Te", "Te", "Cd", "Cd", "Cd", "Te", "Te", "Te", "Cd", "Cd", "Cd", "Te", "Te", "Te", "Cd", "Cd", "Cd", "Te", "Te", "Te", "Cd", "Cd", "Cd", "Cd", "Cd", "Te", "Te", "Te", "Te", "Te", "Te", "Zr", "Zr", "Zr", "Zr", "Zr", "Zr", "Zr", "Zr", "Zr", "Zr", "B", "B", "B", "B", "B", "B", "B", "B", "B", "B", "B", "B", "B", "B", "B", "B", "B", "B", "B", "B", "B", "B", "Zr", "Zr", "Zr", "Zr", "Zr", "Zr", "Zr", "Zr", "Zr", "Zr", "Zr", "B", "B", "B", "B", "B", "B", "B", "B", "B", "B", "B", "B", "B", "B", "B", "B", "B", "B", "B", "B", "B", "B", "Zr", "Zr", "Zr", "Zr", "Zr", "Zr", "Zr", "Zr", "Zr", "Zr", "Zr", "B", "B", "B", "B", "B", "B", "B", "B", "B", "B", "B", "B", "B", "B", "B", "B", "B", "B", "B", "B", "B", "B", "Zr", "Zr", "Zr", "Zr", "Zr", "Zr", "Zr", "Zr", "Zr", "Zr", "Zr"], "cartesian_positions_angstrom": [[-1.9, 6.724, -18.488], [-3.581, 7.312, -18.483], [1.489, 5.53, -18.48], [0.222, 4.34, -18.479], [-1.47, 4.921, -18.481], [-2.75, 10.295, -18.48], [-4.85, 6.137, -18.479], [-1.067, 9.71, -18.482], [-0.633, 7.913, -18.479], [3.157, 4.944, -18.472], [1.056, 7.334, -18.474], [-3.172, 12.102, -18.47], [-4.429, 4.325, -18.476], [-6.536, 6.724, -18.468], [-6.955, 8.518, -18.465], [-2.744, 3.742, -18.472], [-5.692, 9.699, -18.466], [-4.012, 9.112, -18.465], [-4.857, 12.688, -18.462], [-2.319, 1.95, -18.465], [0.641, 2.543, -18.46], [-0.636, 1.364, -18.454], [-0.202, 6.107, -16.795], [-6.1, 4.924, -16.767], [-2.315, 8.499, -16.754], [-3.174, 5.542, -16.751], [-1.045, 3.154, -16.728], [-4.433, 10.922, -16.737], [0.628, 9.117, -16.718], [-8.226, 7.324, -16.714], [1.902, 3.759, -16.713], [-5.272, 7.897, -16.706], [2.74, 6.712, -16.676], [-2.726, 10.221, -14.464], [-1.729, 6.727, -14.447], [-2.378, 2.145, -14.342], [-6.961, 8.558, -14.317], [-4.817, 5.923, -14.216], [0.926, 5.146, -14.219], [-5.085, 12.442, -14.171], [-2.293, 3.366, -11.622], [-4.601, 5.017, -11.561], [0.128, 4.805, -11.531], [-6.891, 9.682, -11.466], [-4.816, 11.607, -11.479], [-2.396, 10.163, -11.42], [-2.348, 1.729, -9.316], [-2.284, 8.24, -9.367], [0.044, 6.598, -9.288], [-6.94, 8.095, -9.198], [-4.558, 6.582, -9.177], [-0.086, 0.075, -9.123], [-4.628, 4.901, -6.939], [-4.638, 11.446, -6.936], [0.003, 4.946, -6.991], [-2.302, 9.815, -6.962], [-6.975, 9.85, -6.929], [-2.301, 3.298, -6.92], [-2.32, 8.201, -4.639], [-6.959, 8.201, -4.639], [-2.32, 1.64, -4.639], [-4.639, 6.561, -4.639], [-9.278, 6.561, -4.639], [0.0, 6.561, -4.639], [-4.639, 4.92, -2.32], [-4.639, 11.481, -2.32], [0.0, 4.92, -2.32], [-2.32, 9.841, -2.32], [-6.959, 9.841, -2.32], [-2.32, 3.28, -2.32], [-2.32, 8.201, 0.0], [-6.959, 8.201, 0.0], [-2.32, 1.64, 0.0], [-4.639, 6.561, 0.0], [-9.278, 6.561, 0.0], [0.0, 6.561, 0.0], [-4.639, 4.92, 2.32], [-4.639, 11.481, 2.32], [0.0, 4.92, 2.32], [-2.32, 9.841, 2.32], [-6.959, 9.841, 2.32], [-2.32, 3.28, 2.32], [-2.32, 8.201, 4.639], [-6.959, 8.201, 4.639], [-2.32, 1.64, 4.639], [-4.639, 6.561, 4.639], [-9.278, 6.561, 4.639], [0.0, 6.561, 4.639], [-4.578, 5.235, 7.139], [-4.592, 11.535, 6.998], [-0.073, 5.023, 7.098], [-2.112, 10.257, 6.476], [-6.997, 10.103, 6.686], [-2.435, 3.73, 6.392], [-4.513, 12.325, 9.768], [-0.721, 5.292, 9.93], [2.063, 6.364, 10.152], [-2.142, 7.895, 10.284], [0.363, 2.3, 10.189], [-5.4, 9.467, 10.259], [-6.406, 5.831, 10.268], [-3.116, 3.588, 11.238], [-7.162, 8.002, 12.449], [2.924, 4.49, 12.494], [-0.941, 0.908, 12.504], [-4.142, 8.528, 12.592], [-0.175, 3.817, 12.609], [-2.128, 6.118, 12.64], [-1.145, 9.24, 12.645], [0.766, 6.883, 12.609], [-3.36, 11.553, 12.594], [-4.964, 5.526, 12.674], [1.663, 3.23, 14.252], [-5.923, 9.192, 14.258], [1.23, 5.029, 14.282], [-8.454, 6.814, 14.258], [-5.091, 12.192, 14.27], [-4.656, 10.37, 14.273], [0.397, 2.04, 14.283], [-6.75, 6.221, 14.291], [-5.482, 7.394, 14.301], [-2.941, 9.786, 14.317], [2.497, 6.227, 14.305], [-2.507, 7.993, 14.341], [-0.447, 5.606, 14.359], [-1.306, 2.623, 14.35], [-0.851, 7.421, 14.369], [2.086, 8.006, 14.353], [0.442, 8.617, 14.376], [-6.312, 4.413, 14.359], [-3.785, 6.801, 14.377], [-1.726, 4.399, 14.394], [-4.612, 3.826, 14.415], [-3.366, 5.004, 14.433], [-2.954, 3.222, 16.194], [0.842, 6.801, 16.142], [0.001, 3.814, 16.124], [-5.08, 5.628, 16.151], [-1.276, 9.195, 16.156], [-2.111, 6.217, 16.166], [-7.182, 8.004, 16.087], [-3.393, 11.586, 16.098], [-4.234, 8.608, 16.112], [-0.847, 0.836, 16.108], [2.94, 4.418, 16.085], [2.105, 7.997, 17.946], [1.261, 5.018, 17.937], [0.416, 2.037, 17.933], [-4.655, 3.836, 17.953], [-0.853, 7.409, 17.957], [-1.69, 4.428, 17.952], [-6.765, 6.222, 17.933], [-2.969, 9.801, 17.938], [-3.811, 6.821, 17.947], [-5.072, 12.178, 17.926], [-5.918, 9.201, 17.924], [-1.262, 2.622, 17.944], [2.529, 6.2, 17.936], [1.684, 3.223, 17.928], [-3.382, 5.019, 17.954], [0.414, 8.587, 17.954], [-0.422, 5.607, 17.951], [-5.495, 7.407, 17.934], [-6.34, 4.423, 17.944], [-2.542, 8.001, 17.95], [-8.441, 6.804, 17.927], [-4.649, 10.385, 17.927], [-2.958, 3.229, 19.748], [0.84, 6.805, 19.753], [-0.001, 3.824, 19.751], [-5.074, 5.62, 19.751], [-1.277, 9.197, 19.754], [-2.117, 6.214, 19.753], [-7.177, 8.003, 19.747], [-3.385, 11.582, 19.748], [-4.23, 8.602, 19.749], [-0.846, 0.841, 19.748], [2.947, 4.422, 19.748], [2.102, 8.006, 21.561], [1.258, 5.024, 21.561], [0.414, 2.041, 21.562], [-4.65, 3.833, 21.561], [-0.853, 7.411, 21.561], [-1.696, 4.427, 21.559], [-6.758, 6.218, 21.561], [-2.964, 9.798, 21.563], [-3.807, 6.816, 21.561], [-5.069, 12.182, 21.563], [-5.914, 9.201, 21.562], [-1.269, 2.628, 21.561], [2.527, 6.207, 21.561], [1.684, 3.225, 21.562], [-3.381, 5.015, 21.561], [0.416, 8.594, 21.562], [-0.427, 5.611, 21.56], [-5.489, 7.402, 21.562], [-6.334, 4.42, 21.563], [-2.538, 7.999, 21.561], [-8.439, 6.804, 21.562], [-4.644, 10.384, 21.563], [-2.958, 3.23, 23.371], [0.838, 6.81, 23.369], [-0.003, 3.828, 23.372], [-5.07, 5.618, 23.375], [-1.276, 9.196, 23.375], [-2.118, 6.214, 23.369], [-7.172, 8.002, 23.376], [-3.381, 11.584, 23.381], [-4.226, 8.601, 23.378], [-0.847, 0.843, 23.376], [2.948, 4.428, 23.378]]}, "structure_relaxed_in_r2scan": {"lattice_angstrom": [[4.639, 6.561, 0.0], [-9.278, 6.561, 0.0], [0.207, -2.304, 43.602]], "species": ["B", "B", "B", "B", "B", "B", "B", "B", "B", "B", "B", "B", "B", "B", "B", "B", "B", "B", "B", "B", "B", "B", "Zr", "Zr", "Zr", "Zr", "Zr", "Zr", "Zr", "Zr", "Zr", "Zr", "Zr", "Te", "Te", "Te", "Te", "Cd", "Cd", "Cd", "Cd", "Te", "Te", "Cd", "Te", "Cd", "Te", "Te", "Cd", "Te", "Cd", "Cd", "Te", "Te", "Te", "Cd", "Cd", "Cd", "Te", "Te", "Te", "Cd", "Cd", "Cd", "Te", "Te", "Te", "Cd", "Cd", "Cd", "Te", "Te", "Te", "Cd", "Cd", "Cd", "Te", "Te", "Te", "Cd", "Cd", "Cd", "Te", "Te", "Te", "Cd", "Cd", "Cd", "Te", "Te", "Te", "Cd", "Cd", "Cd", "Cd", "Cd", "Te", "Te", "Te", "Te", "Te", "Te", "Zr", "Zr", "Zr", "Zr", "Zr", "Zr", "Zr", "Zr", "Zr", "Zr", "B", "B", "B", "B", "B", "B", "B", "B", "B", "B", "B", "B", "B", "B", "B", "B", "B", "B", "B", "B", "B", "B", "Zr", "Zr", "Zr", "Zr", "Zr", "Zr", "Zr", "Zr", "Zr", "Zr", "Zr", "B", "B", "B", "B", "B", "B", "B", "B", "B", "B", "B", "B", "B", "B", "B", "B", "B", "B", "B", "B", "B", "B", "Zr", "Zr", "Zr", "Zr", "Zr", "Zr", "Zr", "Zr", "Zr", "Zr", "Zr", "B", "B", "B", "B", "B", "B", "B", "B", "B", "B", "B", "B", "B", "B", "B", "B", "B", "B", "B", "B", "B", "B", "Zr", "Zr", "Zr", "Zr", "Zr", "Zr", "Zr", "Zr", "Zr", "Zr", "Zr"], "cartesian_positions_angstrom": [[-1.901, 6.725, -18.488], [-3.584, 7.319, -18.474], [1.482, 5.539, -18.465], [0.215, 4.342, -18.472], [-1.472, 4.922, -18.478], [-2.75, 10.304, -18.476], [-4.853, 6.139, -18.475], [-1.064, 9.713, -18.478], [-0.631, 7.92, -18.474], [3.16, 4.945, -18.459], [1.052, 7.335, -18.458], [-3.174, 12.109, -18.46], [-4.431, 4.332, -18.48], [-6.539, 6.734, -18.455], [-6.955, 8.515, -18.448], [-2.744, 3.738, -18.466], [-5.689, 9.703, -18.451], [-4.015, 9.112, -18.46], [-4.855, 12.696, -18.453], [-2.323, 1.958, -18.45], [0.636, 2.549, -18.452], [-0.638, 1.364, -18.447], [-0.233, 6.118, -16.775], [-6.101, 4.933, -16.768], [-2.31, 8.507, -16.751], [-3.17, 5.531, -16.76], [-1.05, 3.144, -16.691], [-4.42, 10.921, -16.724], [0.626, 9.137, -16.685], [-8.24, 7.342, -16.677], [1.897, 3.756, -16.728], [-5.279, 7.904, -16.667], [2.736, 6.722, -16.676], [-2.794, 10.187, -14.451], [-1.744, 6.737, -14.423], [-2.416, 2.088, -14.309], [-6.952, 8.528, -14.292], [-4.765, 5.814, -14.244], [1.007, 5.143, -14.264], [-5.124, 12.486, -14.198], [-2.276, 3.334, -11.683], [-4.588, 4.981, -11.538], [0.126, 4.796, -11.548], [-6.887, 9.683, -11.507], [-4.808, 11.612, -11.468], [-2.394, 10.167, -11.48], [-2.346, 1.719, -9.303], [-2.28, 8.223, -9.382], [0.051, 6.563, -9.338], [-6.941, 8.091, -9.196], [-4.562, 6.565, -9.207], [-0.09, 0.052, -9.141], [-4.632, 4.903, -6.921], [-4.629, 11.442, -6.911], [0.005, 4.95, -6.973], [-2.3, 9.794, -7.013], [-6.974, 9.847, -6.969], [-2.303, 3.296, -6.956], [-2.32, 8.201, -4.639], [-6.959, 8.201, -4.639], [-2.32, 1.64, -4.639], [-4.639, 6.561, -4.639], [-9.278, 6.561, -4.639], [0.0, 6.561, -4.639], [-4.639, 4.92, -2.32], [-4.639, 11.481, -2.32], [0.0, 4.92, -2.32], [-2.32, 9.841, -2.32], [-6.959, 9.841, -2.32], [-2.32, 3.28, -2.32], [-2.32, 8.201, 0.0], [-6.959, 8.201, 0.0], [-2.32, 1.64, 0.0], [-4.639, 6.561, 0.0], [-9.278, 6.561, 0.0], [0.0, 6.561, 0.0], [-4.639, 4.92, 2.32], [-4.639, 11.481, 2.32], [0.0, 4.92, 2.32], [-2.32, 9.841, 2.32], [-6.959, 9.841, 2.32], [-2.32, 3.28, 2.32], [-2.32, 8.201, 4.639], [-6.959, 8.201, 4.639], [-2.32, 1.64, 4.639], [-4.639, 6.561, 4.639], [-9.278, 6.561, 4.639], [0.0, 6.561, 4.639], [-4.592, 5.181, 7.101], [-4.601, 11.587, 7.01], [-0.039, 5.046, 7.071], [-2.188, 10.256, 6.524], [-6.972, 10.118, 6.724], [-2.385, 3.72, 6.45], [-4.5, 12.369, 9.908], [-0.709, 5.303, 10.035], [2.045, 6.394, 10.136], [-2.217, 7.892, 10.308], [0.3, 2.313, 10.163], [-5.405, 9.512, 10.261], [-6.352, 5.896, 10.249], [-3.194, 3.552, 11.184], [-7.19, 8.015, 12.474], [2.93, 4.491, 12.514], [-0.923, 0.916, 12.539], [-4.161, 8.543, 12.602], [-0.14, 3.819, 12.626], [-2.119, 6.125, 12.673], [-1.138, 9.221, 12.649], [0.807, 6.884, 12.618], [-3.348, 11.555, 12.611], [-4.981, 5.515, 12.655], [1.667, 3.232, 14.276], [-5.92, 9.193, 14.279], [1.236, 5.033, 14.298], [-8.449, 6.814, 14.278], [-5.084, 12.191, 14.29], [-4.656, 10.377, 14.298], [0.411, 2.038, 14.309], [-6.746, 6.216, 14.315], [-5.483, 7.394, 14.302], [-2.942, 9.788, 14.318], [2.511, 6.222, 14.325], [-2.512, 7.994, 14.339], [-0.435, 5.618, 14.374], [-1.289, 2.626, 14.35], [-0.849, 7.412, 14.38], [2.097, 8.013, 14.345], [0.444, 8.615, 14.378], [-6.319, 4.418, 14.369], [-3.787, 6.8, 14.379], [-1.712, 4.406, 14.389], [-4.614, 3.831, 14.404], [-3.364, 5.008, 14.417], [-2.954, 3.23, 16.189], [0.844, 6.815, 16.145], [-0.005, 3.823, 16.134], [-5.068, 5.617, 16.154], [-1.267, 9.195, 16.153], [-2.11, 6.211, 16.165], [-7.175, 8.002, 16.101], [-3.391, 11.588, 16.112], [-4.225, 8.6, 16.121], [-0.851, 0.848, 16.128], [2.941, 4.421, 16.1], [2.106, 7.999, 17.942], [1.262, 5.018, 17.932], [0.419, 2.038, 17.928], [-4.65, 3.833, 17.947], [-0.85, 7.41, 17.948], [-1.688, 4.426, 17.949], [-6.76, 6.218, 17.931], [-2.965, 9.798, 17.933], [-3.807, 6.82, 17.944], [-5.066, 12.177, 17.923], [-5.914, 9.2, 17.924], [-1.263, 2.628, 17.941], [2.531, 6.206, 17.931], [1.686, 3.227, 17.928], [-3.379, 5.02, 17.95], [0.417, 8.594, 17.95], [-0.421, 5.611, 17.945], [-5.492, 7.409, 17.929], [-6.337, 4.425, 17.939], [-2.538, 8.005, 17.941], [-8.438, 6.806, 17.926], [-4.645, 10.386, 17.925], [-2.958, 3.232, 19.738], [0.84, 6.808, 19.743], [-0.002, 3.826, 19.741], [-5.07, 5.62, 19.74], [-1.272, 9.195, 19.744], [-2.114, 6.215, 19.745], [-7.177, 8.005, 19.736], [-3.381, 11.583, 19.736], [-4.226, 8.601, 19.741], [-0.846, 0.841, 19.735], [2.95, 4.42, 19.735], [2.104, 8.003, 21.54], [1.26, 5.022, 21.54], [0.416, 2.041, 21.537], [-4.648, 3.831, 21.54], [-0.851, 7.409, 21.542], [-1.694, 4.426, 21.538], [-6.757, 6.217, 21.541], [-2.962, 9.796, 21.541], [-3.805, 6.814, 21.541], [-5.067, 12.181, 21.538], [-5.912, 9.2, 21.541], [-1.266, 2.63, 21.539], [2.528, 6.21, 21.54], [1.684, 3.228, 21.541], [-3.379, 5.018, 21.54], [0.418, 8.595, 21.538], [-0.425, 5.612, 21.54], [-5.488, 7.404, 21.54], [-6.332, 4.423, 21.541], [-2.536, 8.0, 21.541], [-8.437, 6.807, 21.541], [-4.643, 10.386, 21.542], [-2.959, 3.231, 23.331], [0.841, 6.808, 23.332], [-0.002, 3.827, 23.331], [-5.07, 5.618, 23.335], [-1.273, 9.195, 23.334], [-2.118, 6.213, 23.333], [-7.172, 8.001, 23.34], [-3.381, 11.586, 23.339], [-4.226, 8.602, 23.337], [-0.847, 0.84, 23.338], [2.949, 4.425, 23.338]]}}, {"contact_face": "(0001)", "contact_strains_percent": [0.9, -5.3], "area_angstrom2": 91.3, "formula": "B88Cd33Te38Zr53", "electron_barrier_eV": -0.24, "hole_barrier_eV": 1.48, "interface_energy_J_per_m2": 1.82, "rough_electron_barriers_at_the_semiconductors_upper_and_lower_faces_from_the_field_in_its_middle_eV": [-0.41, -0.07], "k_mesh": [4, 2, 1], "largest_force_eV_per_angstrom": 0.101, "relaxation_settled": true, "thickest_mixed_layer_angstrom": 0.0, "contact_atoms": 141, "contact_atoms_over_3.6_angstrom_from_the_semiconductors": 114, "structure_from_the_learned_potential": {"lattice_angstrom": [[4.639, 6.561, 0.0], [-9.278, 6.561, 0.0], [-0.25, -0.0, 43.155]], "species": ["B", "B", "B", "B", "B", "B", "B", "B", "B", "B", "B", "B", "B", "B", "B", "B", "B", "B", "B", "B", "B", "B", "Zr", "Zr", "Zr", "Zr", "Zr", "Zr", "Zr", "Zr", "Zr", "Zr", "Te", "Te", "Te", "Te", "Te", "Cd", "Cd", "Cd", "Cd", "Cd", "Te", "Te", "Te", "Cd", "Te", "Te", "Te", "Cd", "Cd", "Cd", "Te", "Te", "Te", "Cd", "Cd", "Cd", "Te", "Te", "Te", "Cd", "Cd", "Cd", "Te", "Te", "Te", "Cd", "Cd", "Cd", "Te", "Te", "Te", "Cd", "Cd", "Cd", "Te", "Te", "Te", "Cd", "Cd", "Cd", "Te", "Te", "Te", "Cd", "Cd", "Cd", "Te", "Te", "Te", "Cd", "Cd", "Cd", "Cd", "Cd", "Cd", "Te", "Te", "Te", "Te", "Te", "Te", "Zr", "Zr", "Zr", "Zr", "Zr", "Zr", "Zr", "Zr", "Zr", "Zr", "B", "B", "B", "B", "B", "B", "B", "B", "B", "B", "B", "B", "B", "B", "B", "B", "B", "B", "B", "B", "B", "B", "Zr", "Zr", "Zr", "Zr", "Zr", "Zr", "Zr", "Zr", "Zr", "Zr", "Zr", "B", "B", "B", "B", "B", "B", "B", "B", "B", "B", "B", "B", "B", "B", "B", "B", "B", "B", "B", "B", "B", "B", "Zr", "Zr", "Zr", "Zr", "Zr", "Zr", "Zr", "Zr", "Zr", "Zr", "Zr", "B", "B", "B", "B", "B", "B", "B", "B", "B", "B", "B", "B", "B", "B", "B", "B", "B", "B", "B", "B", "B", "B", "Zr", "Zr", "Zr", "Zr", "Zr", "Zr", "Zr", "Zr", "Zr", "Zr", "Zr"], "cartesian_positions_angstrom": [[0.923, 9.043, -18.373], [2.03, 7.687, -18.369], [-0.089, 2.873, -18.361], [-3.014, 4.046, -18.359], [-1.208, 4.231, -18.362], [-0.504, 5.853, -18.357], [-0.894, 8.835, -18.341], [-0.788, 1.314, -18.348], [1.325, 6.069, -18.345], [-4.132, 5.45, -18.328], [-8.954, 6.467, -18.318], [1.733, 3.068, -18.311], [-1.599, 7.237, -18.316], [-2.018, 10.228, -18.299], [-5.01, 11.429, -18.298], [-3.876, 10.025, -18.286], [-3.434, 7.041, -18.295], [2.427, 4.672, -18.298], [-5.971, 5.255, -18.283], [-6.42, 8.242, -18.278], [-4.568, 8.438, -18.276], [-7.106, 6.656, -18.273], [3.101, 6.364, -16.644], [0.532, 4.458, -16.625], [-2.286, 5.555, -16.617], [-3.21, 11.635, -16.58], [-2.666, 8.635, -16.577], [0.27, 7.473, -16.587], [-4.749, 3.833, -16.572], [-5.225, 6.836, -16.536], [-5.732, 9.853, -16.536], [0.977, 1.509, -16.508], [-1.888, 2.479, -15.154], [-4.327, 8.672, -14.299], [1.647, 3.332, -14.266], [-6.981, 6.374, -14.219], [-0.827, 8.878, -14.184], [-5.066, 11.783, -14.096], [-0.32, 5.845, -14.07], [-3.981, 5.521, -14.057], [-2.207, 3.042, -12.064], [-2.205, 9.973, -11.542], [-4.408, 4.83, -11.399], [-0.22, 5.004, -11.397], [-4.684, 11.38, -11.38], [2.13, 3.457, -11.271], [-2.332, 1.656, -9.484], [-2.31, 8.296, -9.264], [-6.97, 8.1, -9.268], [-4.543, 6.615, -9.174], [-0.074, 0.039, -9.145], [-0.028, 6.672, -9.09], [-4.602, 4.903, -6.944], [-4.673, 11.453, -6.925], [-0.004, 4.882, -6.94], [-2.313, 9.893, -6.897], [-6.97, 9.798, -6.96], [-2.31, 3.212, -7.027], [-2.32, 8.201, -4.639], [-6.959, 8.201, -4.639], [-2.32, 1.64, -4.639], [-4.639, 6.561, -4.639], [-9.278, 6.561, -4.639], [0.0, 6.561, -4.639], [-4.639, 4.92, -2.32], [-4.639, 11.481, -2.32], [0.0, 4.92, -2.32], [-2.32, 9.841, -2.32], [-6.959, 9.841, -2.32], [-2.32, 3.28, -2.32], [-2.32, 8.201, 0.0], [-6.959, 8.201, 0.0], [-2.32, 1.64, 0.0], [-4.639, 6.561, 0.0], [-9.278, 6.561, 0.0], [0.0, 6.561, 0.0], [-4.639, 4.92, 2.32], [-4.639, 11.481, 2.32], [0.0, 4.92, 2.32], [-2.32, 9.841, 2.32], [-6.959, 9.841, 2.32], [-2.32, 3.28, 2.32], [-2.32, 8.201, 4.639], [-6.959, 8.201, 4.639], [-2.32, 1.64, 4.639], [-4.639, 6.561, 4.639], [-9.278, 6.561, 4.639], [0.0, 6.561, 4.639], [-4.63, 5.018, 6.934], [-4.798, 11.373, 6.912], [0.147, 4.868, 6.955], [-2.34, 10.023, 6.767], [-6.978, 9.572, 7.054], [-2.31, 3.416, 6.86], [0.962, 6.528, 9.12], [-4.565, 5.768, 9.67], [-5.299, 11.302, 9.725], [-6.356, 8.247, 9.816], [-1.967, 7.073, 9.811], [-0.727, 1.103, 9.87], [-3.629, 2.849, 9.894], [-2.444, 10.524, 9.937], [0.532, 4.445, 11.067], [-0.026, 7.329, 12.182], [-5.102, 3.889, 12.198], [-2.964, 8.622, 12.195], [-2.523, 5.59, 12.218], [0.829, 1.582, 12.256], [2.828, 6.202, 12.256], [-2.03, 2.662, 12.246], [-6.054, 9.884, 12.285], [-5.562, 6.87, 12.287], [-3.501, 11.639, 12.285], [0.671, 9.014, 13.928], [-1.165, 8.816, 13.936], [-2.296, 10.222, 13.95], [-3.696, 7.03, 13.955], [-1.855, 7.22, 13.96], [-4.822, 8.443, 13.97], [-6.245, 5.256, 13.967], [-4.39, 5.441, 13.966], [-4.567, 13.036, 13.987], [1.775, 7.631, 13.985], [-4.142, 10.031, 13.975], [-3.269, 4.044, 13.976], [-7.366, 6.667, 13.989], [-1.02, 1.288, 14.003], [1.066, 6.024, 14.014], [-0.742, 5.826, 14.006], [-0.309, 2.897, 14.025], [-1.438, 4.252, 14.02], [-5.268, 11.433, 14.023], [-6.667, 8.255, 14.028], [1.496, 3.09, 14.054], [2.186, 4.664, 14.062], [0.797, 1.48, 15.808], [0.371, 4.466, 15.839], [-2.58, 5.652, 15.779], [-5.522, 6.842, 15.775], [2.904, 6.259, 15.806], [-0.052, 7.446, 15.78], [-2.994, 8.633, 15.76], [-5.94, 9.827, 15.806], [-2.161, 2.671, 15.792], [-5.109, 3.857, 15.757], [-3.414, 11.617, 15.777], [-4.546, 13.008, 17.607], [-0.335, 2.867, 17.61], [-3.289, 4.064, 17.599], [-6.234, 5.254, 17.593], [2.203, 4.66, 17.609], [-0.76, 5.858, 17.602], [-3.706, 7.046, 17.593], [-6.653, 8.235, 17.606], [1.774, 7.646, 17.608], [-1.178, 8.836, 17.592], [-4.121, 10.026, 17.597], [-1.026, 1.28, 17.612], [-1.454, 4.262, 17.604], [-4.401, 5.454, 17.592], [-7.347, 6.644, 17.6], [1.084, 6.058, 17.606], [-1.872, 7.247, 17.597], [-4.816, 8.434, 17.598], [1.511, 3.066, 17.609], [0.658, 9.035, 17.598], [-2.289, 10.225, 17.591], [-5.236, 11.418, 17.606], [0.804, 1.476, 19.414], [0.378, 4.463, 19.405], [-2.581, 5.66, 19.408], [-5.527, 6.848, 19.412], [2.911, 6.249, 19.412], [-0.05, 7.449, 19.409], [-2.999, 8.639, 19.411], [-5.944, 9.827, 19.414], [-2.157, 2.675, 19.417], [-5.111, 3.87, 19.408], [-3.416, 11.617, 19.413], [-4.544, 13.007, 21.226], [-0.324, 2.871, 21.216], [-3.289, 4.071, 21.215], [-6.237, 5.26, 21.228], [2.204, 4.659, 21.222], [-0.754, 5.856, 21.211], [-3.708, 7.051, 21.226], [-6.653, 8.239, 21.23], [1.776, 7.639, 21.213], [-1.181, 8.84, 21.219], [-4.127, 10.03, 21.233], [-1.018, 1.276, 21.22], [-1.444, 4.269, 21.213], [-4.402, 5.461, 21.222], [-7.348, 6.647, 21.23], [1.086, 6.05, 21.214], [-1.872, 7.249, 21.22], [-4.82, 8.439, 21.233], [1.512, 3.069, 21.223], [0.657, 9.038, 21.214], [-2.294, 10.23, 21.228], [-5.239, 11.417, 21.231], [0.806, 1.478, 23.04], [0.381, 4.461, 23.023], [-2.577, 5.66, 23.025], [-5.53, 6.854, 23.064], [2.909, 6.252, 23.035], [-0.047, 7.45, 23.014], [-3.0, 8.641, 23.053], [-5.948, 9.828, 23.064], [-2.151, 2.676, 22.978], [-5.111, 3.874, 23.03], [-3.416, 11.621, 23.062]]}, "structure_relaxed_in_r2scan": {"lattice_angstrom": [[4.639, 6.561, 0.0], [-9.278, 6.561, 0.0], [-0.247, -0.006, 43.122]], "species": ["B", "B", "B", "B", "B", "B", "B", "B", "B", "B", "B", "B", "B", "B", "B", "B", "B", "B", "B", "B", "B", "B", "Zr", "Zr", "Zr", "Zr", "Zr", "Zr", "Zr", "Zr", "Zr", "Zr", "Te", "Te", "Te", "Te", "Te", "Cd", "Cd", "Cd", "Cd", "Cd", "Te", "Te", "Te", "Cd", "Te", "Te", "Te", "Cd", "Cd", "Cd", "Te", "Te", "Te", "Cd", "Cd", "Cd", "Te", "Te", "Te", "Cd", "Cd", "Cd", "Te", "Te", "Te", "Cd", "Cd", "Cd", "Te", "Te", "Te", "Cd", "Cd", "Cd", "Te", "Te", "Te", "Cd", "Cd", "Cd", "Te", "Te", "Te", "Cd", "Cd", "Cd", "Te", "Te", "Te", "Cd", "Cd", "Cd", "Cd", "Cd", "Cd", "Te", "Te", "Te", "Te", "Te", "Te", "Zr", "Zr", "Zr", "Zr", "Zr", "Zr", "Zr", "Zr", "Zr", "Zr", "B", "B", "B", "B", "B", "B", "B", "B", "B", "B", "B", "B", "B", "B", "B", "B", "B", "B", "B", "B", "B", "B", "Zr", "Zr", "Zr", "Zr", "Zr", "Zr", "Zr", "Zr", "Zr", "Zr", "Zr", "B", "B", "B", "B", "B", "B", "B", "B", "B", "B", "B", "B", "B", "B", "B", "B", "B", "B", "B", "B", "B", "B", "Zr", "Zr", "Zr", "Zr", "Zr", "Zr", "Zr", "Zr", "Zr", "Zr", "Zr", "B", "B", "B", "B", "B", "B", "B", "B", "B", "B", "B", "B", "B", "B", "B", "B", "B", "B", "B", "B", "B", "B", "Zr", "Zr", "Zr", "Zr", "Zr", "Zr", "Zr", "Zr", "Zr", "Zr", "Zr"], "cartesian_positions_angstrom": [[0.912, 9.046, -18.346], [2.023, 7.684, -18.344], [-0.087, 2.875, -18.332], [-3.026, 4.049, -18.341], [-1.206, 4.24, -18.347], [-0.5, 5.861, -18.347], [-0.908, 8.836, -18.343], [-0.788, 1.312, -18.332], [1.323, 6.064, -18.348], [-4.145, 5.456, -18.344], [-8.952, 6.458, -18.327], [1.739, 3.069, -18.329], [-1.605, 7.235, -18.316], [-2.028, 10.225, -18.31], [-5.011, 11.426, -18.309], [-3.876, 10.023, -18.301], [-3.44, 7.04, -18.305], [2.431, 4.671, -18.306], [-5.977, 5.255, -18.304], [-6.422, 8.242, -18.288], [-4.569, 8.437, -18.3], [-7.114, 6.654, -18.297], [3.111, 6.347, -16.647], [0.55, 4.461, -16.628], [-2.31, 5.555, -16.637], [-3.204, 11.643, -16.593], [-2.687, 8.627, -16.577], [0.257, 7.479, -16.6], [-4.79, 3.852, -16.594], [-5.236, 6.835, -16.561], [-5.723, 9.84, -16.55], [0.988, 1.499, -16.543], [-1.841, 2.346, -15.087], [-4.298, 8.656, -14.267], [1.65, 3.351, -14.259], [-6.951, 6.33, -14.209], [-0.831, 8.91, -14.16], [-5.02, 11.715, -14.116], [-0.454, 5.828, -14.082], [-3.911, 5.525, -14.056], [-2.212, 2.987, -12.159], [-2.168, 10.003, -11.612], [-4.372, 4.825, -11.357], [-0.237, 4.981, -11.374], [-4.664, 11.38, -11.342], [2.135, 3.489, -11.3], [-2.337, 1.658, -9.459], [-2.304, 8.312, -9.277], [-6.974, 8.114, -9.262], [-4.542, 6.624, -9.201], [-0.083, 0.039, -9.151], [-0.032, 6.665, -9.113], [-4.605, 4.921, -6.928], [-4.666, 11.457, -6.902], [-0.008, 4.887, -6.92], [-2.308, 9.888, -6.936], [-6.97, 9.804, -6.986], [-2.32, 3.218, -7.058], [-2.32, 8.201, -4.639], [-6.959, 8.201, -4.639], [-2.32, 1.64, -4.639], [-4.639, 6.561, -4.639], [-9.278, 6.561, -4.639], [0.0, 6.561, -4.639], [-4.639, 4.92, -2.32], [-4.639, 11.481, -2.32], [0.0, 4.92, -2.32], [-2.32, 9.841, -2.32], [-6.959, 9.841, -2.32], [-2.32, 3.28, -2.32], [-2.32, 8.201, 0.0], [-6.959, 8.201, 0.0], [-2.32, 1.64, 0.0], [-4.639, 6.561, 0.0], [-9.278, 6.561, 0.0], [0.0, 6.561, 0.0], [-4.639, 4.92, 2.32], [-4.639, 11.481, 2.32], [0.0, 4.92, 2.32], [-2.32, 9.841, 2.32], [-6.959, 9.841, 2.32], [-2.32, 3.28, 2.32], [-2.32, 8.201, 4.639], [-6.959, 8.201, 4.639], [-2.32, 1.64, 4.639], [-4.639, 6.561, 4.639], [-9.278, 6.561, 4.639], [0.0, 6.561, 4.639], [-4.648, 5.036, 6.916], [-4.81, 11.376, 6.896], [0.128, 4.88, 6.929], [-2.355, 10.052, 6.801], [-6.992, 9.573, 7.102], [-2.329, 3.431, 6.922], [0.956, 6.616, 9.095], [-4.539, 5.8, 9.712], [-5.273, 11.3, 9.775], [-6.389, 8.246, 9.824], [-1.94, 7.079, 9.804], [-0.764, 1.101, 9.872], [-3.558, 2.93, 9.853], [-2.433, 10.532, 9.926], [0.62, 4.498, 11.007], [-0.025, 7.328, 12.23], [-5.098, 3.885, 12.216], [-2.975, 8.608, 12.195], [-2.518, 5.609, 12.224], [0.825, 1.572, 12.274], [2.872, 6.203, 12.296], [-2.057, 2.661, 12.279], [-6.048, 9.872, 12.32], [-5.558, 6.869, 12.307], [-3.481, 11.623, 12.286], [0.666, 9.011, 13.967], [-1.167, 8.814, 13.947], [-2.296, 10.218, 13.972], [-3.689, 7.028, 13.972], [-1.866, 7.226, 13.986], [-4.824, 8.438, 13.999], [-6.24, 5.247, 13.984], [-4.387, 5.438, 13.985], [-4.556, 13.028, 14.007], [1.783, 7.636, 14.005], [-4.134, 10.026, 13.988], [-3.276, 4.046, 13.993], [-7.362, 6.661, 14.002], [-1.022, 1.281, 14.026], [1.078, 6.026, 14.026], [-0.746, 5.83, 14.0], [-0.309, 2.894, 14.018], [-1.438, 4.255, 14.006], [-5.251, 11.428, 14.049], [-6.657, 8.242, 14.041], [1.505, 3.088, 14.046], [2.196, 4.661, 14.063], [0.799, 1.482, 15.815], [0.377, 4.462, 15.835], [-2.571, 5.648, 15.798], [-5.52, 6.84, 15.794], [2.907, 6.254, 15.822], [-0.044, 7.436, 15.792], [-3.0, 8.632, 15.784], [-5.95, 9.826, 15.822], [-2.15, 2.672, 15.8], [-5.105, 3.854, 15.777], [-3.421, 11.617, 15.798], [-4.543, 13.008, 17.606], [-0.33, 2.869, 17.61], [-3.285, 4.062, 17.596], [-6.233, 5.253, 17.596], [2.204, 4.659, 17.609], [-0.753, 5.854, 17.602], [-3.702, 7.043, 17.596], [-6.65, 8.233, 17.604], [1.777, 7.644, 17.602], [-1.173, 8.834, 17.594], [-4.118, 10.023, 17.597], [-1.025, 1.278, 17.607], [-1.451, 4.259, 17.601], [-4.402, 5.451, 17.593], [-7.349, 6.642, 17.604], [1.082, 6.052, 17.608], [-1.871, 7.243, 17.592], [-4.817, 8.432, 17.602], [1.506, 3.066, 17.608], [0.657, 9.031, 17.597], [-2.288, 10.22, 17.595], [-5.238, 11.416, 17.607], [0.802, 1.477, 19.407], [0.378, 4.461, 19.397], [-2.577, 5.653, 19.396], [-5.526, 6.844, 19.403], [2.908, 6.25, 19.404], [-0.047, 7.442, 19.397], [-2.996, 8.634, 19.405], [-5.944, 9.825, 19.406], [-2.155, 2.669, 19.405], [-5.108, 3.863, 19.398], [-3.417, 11.616, 19.404], [-4.544, 13.005, 21.209], [-0.326, 2.87, 21.2], [-3.282, 4.065, 21.199], [-6.234, 5.256, 21.208], [2.204, 4.658, 21.206], [-0.752, 5.854, 21.2], [-3.704, 7.045, 21.205], [-6.652, 8.236, 21.21], [1.78, 7.64, 21.194], [-1.177, 8.835, 21.201], [-4.126, 10.027, 21.21], [-1.024, 1.276, 21.201], [-1.447, 4.262, 21.191], [-4.401, 5.455, 21.201], [-7.35, 6.645, 21.208], [1.085, 6.048, 21.2], [-1.871, 7.242, 21.2], [-4.82, 8.434, 21.21], [1.509, 3.066, 21.205], [0.66, 9.032, 21.197], [-2.294, 10.225, 21.209], [-5.242, 11.416, 21.208], [0.796, 1.478, 23.0], [0.373, 4.455, 22.994], [-2.57, 5.647, 22.998], [-5.533, 6.848, 23.019], [2.903, 6.256, 23.005], [-0.04, 7.446, 22.988], [-2.996, 8.631, 23.013], [-5.952, 9.826, 23.02], [-2.153, 2.67, 22.965], [-5.1, 3.864, 22.993], [-3.414, 11.614, 23.016]]}}], "notes_on_the_results": {"notes": ["in cells 1, 2 and 3 the two interfaces together are rich in the semiconductor's anions, as the search could choose among a face's endings and add atoms; a real contact with fewer to draw on could have another barrier", "at electron barriers under 0.12 eV the Fermi level is inside r²SCAN's own conduction band, whose electrons may hold the barrier up", "the search could add or remove atoms at the chemical potentials given, as if from a reservoir, and the interface energy includes what that gained; had the two crystals been their only source, with pure elements left over, the same cells would give 3.24 J/m², or less if those elements reacted in turn", "the calculated gap is 0.2 to 0.4 eV narrower than the measured one"]}, "run_times": ["structure search with the learned potential PET-MAD, 5 runs (125 to 212 atoms): 430 to 1,155 s each on 16 vCPUs (AMD EPYC, Intel Xeon).", "r²SCAN relaxation in our DFT code, 3 runs (185 to 212 atoms): 293 to 438 s each on 16 vCPUs (AMD EPYC).", "r²SCAN single point in our DFT code (185 atoms): 204 s on 60 vCPUs (AMD EPYC).", "r²SCAN single point in our DFT code, 2 runs (211 to 212 atoms): 120 to 158 s each on 60 vCPUs (AMD EPYC, Intel Xeon)."]}